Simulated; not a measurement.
{"formula": "C16H11N5S2", "space_group": "P-1", "property": "refractive index and optical absorption", "method": {"name": "r²SCAN+rVV10 by independent particles, moved to HSE06's gap, without excitons, local fields, phonons or spin–orbit coupling", "program": "dft", "known_error": "In our tests on three crystals of molecules or rare-gas atoms the refractive index was 6 to 9% too high, partly because their relaxed cells are denser than the measured ones."}, "notes": ["Local fields, which are strong in a molecule or a molecular ion, would lower the index most along its bonds, and can halve the birefringence.", "The onsets rest on HSE06's gap, which is too narrow in such crystals, and leave out excitons, which lower a real edge and so take back much of that error, or reverse it. In our two tests, that gap lay 0.3 and 0.4 eV above the measured edge of absorption.", "Coordinates of k are in the reciprocal axes of the conventional cell.", "The remaining notes are on the crystal's structure and ground state.", "In a crystal of molecules, the gap in r²SCAN+rVV10 was typically 35 to 45% narrower than by G₀W₀ in our tests."], "values": {"refractive_index_at_long_wavelengths": 2.0, "electronic_permittivity": 4.01, "refractive_index_at_589_nm": 2.15, "refractive_index_at_589_nm_by_polarisation": {"at 38° from b": 1.67, "at 48° from a": 2.21, "at 17° from c": 2.5}, "birefringence_at_long_wavelengths": 0.609, "birefringence_at_589_nm": 0.836, "abbe_number": null, "onset_of_direct_absorption_at_1_per_μm_eV": 2.84, "onset_above_band_gap_eV": 0.12, "onset_of_direct_absorption_at_10_per_μm_eV": 2.92, "direct_absorption_at_589_nm_per_μm": 0, "efficiency_of_an_ideal_solar_cell_0.5_μm_thick_by_direct_absorption_percent": 6.6}, "structure": {"cell": {"a": 8.628, "b": 8.414, "c": 10.325, "alpha": 78.76, "beta": 75.09, "gamma": 86.39}, "sites": [["C", "2i", -0.0055, 0.2078, 0.0656], ["C", "2i", 0.0155, 0.2616, 0.8307], ["C", "2i", 0.091, 0.3076, 0.5816], ["C", "2i", 0.0973, 0.8513, 0.6759], ["C", "2i", 0.1071, 0.7636, 0.8027], ["C", "2i", 0.1953, 0.8151, 0.554], ["C", "2i", 0.1987, 0.2214, 0.645], ["C", "2i", 0.2264, 0.6418, 0.8033], ["C", "2i", 0.2429, 0.1069, 0.1396], ["C", "2i", 0.2561, 0.2247, 0.2143], ["C", "2i", 0.3047, 0.6876, 0.554], ["C", "2i", 0.3204, 0.6015, 0.6805], ["C", "2i", 0.3451, 0.9717, 0.1404], ["C", "2i", 0.3689, 0.2053, 0.2907], ["C", "2i", 0.4598, 0.9549, 0.2153], ["C", "2i", 0.4719, 0.0712, 0.291], ["H", "2i", 0.0123, 0.9511, 0.671], ["H", "2i", 0.0987, 0.3397, 0.4739], ["H", "2i", 0.1847, 0.8884, 0.4579], ["H", "2i", 0.1848, 0.1055, 0.9573], ["H", "2i", 0.1798, 0.3317, 0.2115], ["H", "2i", 0.3122, 0.1747, 0.5923], ["H", "2i", 0.3355, 0.8808, 0.0813], ["H", "2i", 0.3792, 0.655, 0.4608], ["H", "2i", 0.3784, 0.2983, 0.3475], ["H", "2i", 0.4382, 0.9409, 0.651], ["H", "2i", 0.5388, 0.8497, 0.2139], ["N", "2i", 0.065, 0.7338, 0.0395], ["N", "2i", 0.1356, 0.1251, 0.0546], ["N", "2i", 0.1561, 0.1938, 0.784], ["N", "2i", 0.4294, 0.4269, 0.8238], ["N", "2i", 0.4306, 0.4788, 0.6992], ["S", "2i", 0.0731, 0.6414, 0.2993], ["S", "2i", 0.291, 0.5242, 0.9337]], "relaxed_in": "r²SCAN+rVV10", "starting_structure": "a measured one from the Crystallography Open Database"}, "ground_state": {"method": "r²SCAN+rVV10", "program": "dft", "energy_above_hull_meV_per_atom": 253, "magnetic_order": "none"}, "notes_on_the_results": {"notes": ["Every transition is moved up by 0.66 eV, which makes the least direct gap 2.73 eV, as in HSE06. That is also its band gap, to within 0.02 eV.", "The transition across r²SCAN+rVV10's least direct gap, at the zone-boundary point k = (0.5, 0.5, 0.5), is forbidden or nearly so: its Kane energy 2|p|²/m is under 0.01 eV. The first transition at that point whose mean Kane energy is 1 eV or more lies 0.22 eV higher.", "Some polarisation reaches 1 per μm at 2.79 eV, and at 3.51 eV all of them do, a spread of 0.72 eV. The first polarisation lies at 52° from a and the last at 35° from b, 85° apart.", "Up to 10 eV, the mean ε₂, smoothed by 0.1 eV, has 6 peaks, of which the lowest in energy and the most prominent are 4.2 at 3.0 eV, 3.3 at 3.6 eV, 3.5 at 5.2 eV and 4.1 at 5.9 eV.", "The mean index rises by 0.2003 from 656 to 486 nm, for an Abbe number of 5.8, which doesn't count, since the crystal absorbs at or near those wavelengths.", "Sunlight (AM1.5G) offers 3.8 mA/cm² above the band gap of 2.72 eV, of which a film 500 nm thick on a mirror, with no reflection at its front, absorbs 3.0. With only the radiative loss of a perfect absorber with that gap, a film's efficiency would be 6.6%.", "The remaining notes are on the crystal's structure and ground state.", "Its volume ends 7% smaller than in the measured structure from which it began. The calculation leaves out thermal and zero-point expansion."]}, "run_times": {"this_property": ["HSE06 single point with band energies (68 atoms, 12 k-points, bands at 7 k-points): 38 s on 32 vCPUs (Intel Xeon).", "r²SCAN+rVV10 single point with independent-particle optics (68 atoms, 32 k-points, 281 bands, k·p interpolation between the k-points): 46 s on 16 vCPUs (AMD EPYC).", "r²SCAN+rVV10 single point with independent-particle optics (68 atoms, 32 k-points, 1 k-point for the optics, 89 empty bands): 44 s on 16 vCPUs (AMD EPYC).", "Together these used 44 vCPU-minutes."]}}